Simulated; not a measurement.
{"formula": "Sr2HgAsP", "space_group": "Cmc2_1", "property": "electric field gradients and quadrupole couplings", "method": {"name": "r²SCAN+rVV10", "program": "dft", "known_error": "These runs use's own PAW data, which differ from the ground state's."}, "notes": ["The gradients are for atoms at rest. Vzz is the tensor's principal value of largest size. A coupling is the size of eQVzz/h, for the isotope's tabulated quadrupole moment Q (Stone, IAEA, INDC(NDS)-0833, 2021). A site's number counts its element's sites in the structure's order.", "Spin–orbit coupling is left out, which can move the gradients at and beside Hg. In our tests it moved some heavy elements' by next to nothing, and Bi's in Bi₂Se₃ by over half.", "We haven't compared a gradient at Hg with measurement, so the known error doesn't cover it.", "The remaining notes are on the crystal's structure and ground state.", "Without spin–orbit coupling, a narrow gap in r²SCAN+rVV10 of a compound of Sb, Te, Hg or Tl can be too wide as well as too narrow."], "caution": "Some of these results are doubtful; see the notes after them.", "structure": {"cell": {"a": 4.379, "b": 16.557, "c": 7.584}, "sites": [["Sr", "4a", 0, 0.0347, 0], ["Sr", "4a", 0, 0.207, 0.3564], ["Hg", "4a", 0, 0.4016, 0.161], ["As", "4a", 0, 0.4331, 0.7929], ["P", "4a", 0, 0.1745, 0.7515]], "relaxed_in": "r²SCAN+rVV10", "starting_structure": "a calculated one from the Open Quantum Materials Database"}, "values": {"sites": {"Sr1": {"Vzz_1e21_V_per_m2": 1.88, "asymmetry": 0.47, "isotope": "87Sr", "quadrupole_coupling_size_MHz": 13.9, "highest_NQR_line_MHz": 2.27}, "Sr2": {"Vzz_1e21_V_per_m2": 3.48, "asymmetry": 0.03, "isotope": "87Sr", "quadrupole_coupling_size_MHz": 25.7, "highest_NQR_line_MHz": 4.28}, "Hg": {"Vzz_1e21_V_per_m2": -15.1, "asymmetry": 0.93, "Vzz_axis": "along a", "isotope": "201Hg", "quadrupole_coupling_size_MHz": 141, "highest_NQR_line_MHz": 80.1}, "As": {"Vzz_1e21_V_per_m2": -17.0, "asymmetry": 0.93, "isotope": "75As", "quadrupole_coupling_size_MHz": 128, "highest_NQR_line_MHz": 72.4}, "P": {"Vzz_1e21_V_per_m2": -7.5, "asymmetry": 0.61}}}, "ground_state": {"method": "r²SCAN+rVV10", "program": "dft", "energy_above_hull_meV_per_atom": 0, "magnetic_order": "none"}, "notes_on_the_results": {"notes": ["Where the asymmetry is near 1, Vzz's sign and axis say little."]}, "run_times": {"this_property": ["r²SCAN+rVV10 single point with electric field gradients (10 atoms, 160 k-points): 44 s on 4 vCPUs (Intel Xeon)."]}}